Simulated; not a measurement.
{"material": "AlN with Mg on 16.7% of the cation sites and Zr on 16.7% of the cation sites, as a (0001) film at +1% biaxial strain", "wanted": "its permittivity, stiffness and piezoelectric constants", "series": ["AlN with 8 Mg on cation sites and 8 X on cation sites, in a cell of 48 formula units, as a film at +1% strain: the element X changes", "AlN with n Mg on cation sites and n Zr on cation sites, in a cell of 48 formula units, as a film at +1% strain: the number n changes", "AlN with 8 Mg on cation sites and 8 Zr on cation sites, in a cell of 48 formula units, as a film: the strain changes", "AlN with 8 X on cation sites and 8 Zr on cation sites, in a cell of 48 formula units, as a film at +1% strain: the element X changes"], "method": "Plane-wave PAW DFT in our DFT code, at 0 K, in a neutral periodic cell of 48 formula units, Al32Mg8Zr8N48, with a smooth cutoff centred at 570 eV (510 in HSE06). Structures were searched with the learned potential PET-MAD, and relaxed on the forces of r²SCAN+rVV10. The cations are in one fixed quasi-random arrangement. The film is a bulk cell with no surfaces, whose plane is held at this strain from the same composition's stress-free wurtzite phase (positive is tensile). Its height is free. Values in r²SCAN, PBEsol and LDA are each relaxed again in that functional, on its own lattice. Gaps are between the last filled and the first empty level on four k-points that include Γ, after a search for lower electronic states, and HSE06's are on the r²SCAN+rVV10 structures. Optical permittivities and Born charges are by perturbation theory, on k-points that our DFT code refines. The ions' harmonic response, the stiffness and the Berry phases are by finite differences on the k-point (¼, ¼, ¼).", "definitions": "Permittivities are relative and at fixed strain, stiffnesses are at fixed field, and piezoelectric constants are the proper ones. All are those of one domain, with no part from moving walls, hopping defects or a change of phase. Axis 3 is c, from a cation to the anion that it bonds along c, and the tensors are averaged about it. d33f = e33/C33 and e31f = e31 − e33·C13/C33 are a clamped film's, kt² = e33²/(e33² + ε₀·ε33·C33), and the sound speed is the longitudinal one at open circuit. Stiffnesses are the slopes of the stress in the strained state, and C13 is that of σ3. The effective polar frequency is that at which one vibration with all the Born charges' strength would give the ions' part of the permittivity. The shifts are means along axis 3, for a field or a strain along it, and linearity is tested only there. Coordinations are Hoppe's effective ones.", "known_errors": ["Mean errors of r²SCAN+rVV10 against measurements at room temperature, with marks that were set beforehand: undoped wurtzites' stiffness, 5% on 15 values (mark 10%); undoped wurtzites' piezoelectric constants, 17% on 6 values (mark 20%); undoped wurtzites' static permittivity, 8% on 5 values (mark 15%); AlScN's stiffness, 5% on 14 values (mark 10%) and 8% on 6 changes with doping (mark 50%); AlScN's piezoelectric constants e, 10% on 11 values (mark 20%) and 22% on 2 changes with doping (mark 50%); AlScN's piezoelectric constants d, 13% on 7 values (mark 30%); d33 in wurtzite alloys other than AlScN, 57% on 4 values (mark 30%), which misses; their gain in d33, 37% on 6 changes with doping (mark 50%); AlN alloys' coupling, 36% on 7 values (mark 30%) and 65% on 2 changes with doping (mark 50%), which misses; AlN alloys' sound speed, 6% on 5 values (mark 7%) and 20% on 3 changes with doping (mark 50%); AlN alloys' static permittivity, 19% on 8 values (mark 20%); wurtzites' optical permittivity, 12% on 11 values (mark 10%) and 37% on 5 changes with doping (mark 50%), which misses.", "For AlN and its alloys alone, the sizes were off by these amounts: static permittivity −35 to +15% (9 values); constants e −13 to +24% (14 values); constants d −22 to +28% (9 values); coupling −4 to +94% (7 values); stiffness −16 to +14% (19 values); optical permittivity −6 to −3% (3 values).", "Most alloys' measured values are films' or resonators', and laboratories differ by up to about half, so that error may not all be the method's. Strained films, GaN's piezoelectric constants and hosts other than AlN, GaN and ZnO weren't checked against measurements.", "Against denser k-meshes, in three alloys, the semilocal permittivities, stiffnesses and e33 moved by 0.2% at most, and the shears' e by under 2%.", "In 8 polar cells VASP, along our DFT code's patterns of shifts, differed on average by 12.6% in the ions' part of ε33, 1.2% in e33 and 0.3% in C33.", "In 12 nitride alloys, the standard deviation between two or three quasi-random arrangements was 0 to 8% in e33, 1 to 12% in d33f and 0 to 5% in ε33."], "phases": {"wurtzite": {"static_permittivity_33": {"r²SCAN+rVV10": 13.45, "r²SCAN": 13.42, "PBEsol": 14.56, "LDA": 14.35}, "static_permittivity_11": {"r²SCAN+rVV10": 9.57, "r²SCAN": 9.6, "PBEsol": 10.16, "LDA": 9.95}, "optical_permittivity_33": {"r²SCAN+rVV10": 5.17, "r²SCAN": 5.14, "PBEsol": 5.7, "LDA": 5.62}, "optical_permittivity_11": {"r²SCAN+rVV10": 4.95, "r²SCAN": 4.92, "PBEsol": 5.41, "LDA": 5.34}, "e33_C_per_m2": {"r²SCAN+rVV10": 2.69, "r²SCAN": 2.61, "PBEsol": 2.86, "LDA": 2.99}, "e31_C_per_m2": {"r²SCAN+rVV10": -0.67, "r²SCAN": -0.63, "PBEsol": -0.7, "LDA": -0.75}, "e15_C_per_m2": {"r²SCAN+rVV10": -0.23, "r²SCAN": -0.22, "PBEsol": -0.25, "LDA": -0.27}, "d33f_pm_per_V": {"r²SCAN+rVV10": 12.94, "r²SCAN": 12.43, "PBEsol": 15.62, "LDA": 15.75}, "e31f_C_per_m2": {"r²SCAN+rVV10": -2.22, "r²SCAN": -2.09, "PBEsol": -2.55, "LDA": -2.74}, "thickness_coupling_kt2_percent": {"r²SCAN+rVV10": 22.6, "r²SCAN": 21.4, "PBEsol": 25.8, "LDA": 27.1}, "C33_GPa": {"r²SCAN+rVV10": 208, "r²SCAN": 210, "PBEsol": 183, "LDA": 190}, "C11_GPa": {"r²SCAN+rVV10": 296, "r²SCAN": 295, "PBEsol": 279, "LDA": 292}, "C12_GPa": {"r²SCAN+rVV10": 133, "r²SCAN": 129, "PBEsol": 130, "LDA": 139}, "C13_GPa": {"r²SCAN+rVV10": 120, "r²SCAN": 117, "PBEsol": 119, "LDA": 127}, "C44_GPa": {"r²SCAN+rVV10": 104, "r²SCAN": 104, "PBEsol": 96, "LDA": 101}, "sound_speed_along_c_km_per_s": {"r²SCAN+rVV10": 8.55, "r²SCAN": 8.54, "PBEsol": 8.2, "LDA": 8.32}, "gap_eV": {"r²SCAN+rVV10": 2.27, "r²SCAN": 2.3, "PBEsol": 1.9, "LDA": 1.85, "HSE06": 3.06}, "lattice_constants_A": {"r²SCAN+rVV10": [3.275, 4.984], "r²SCAN": [3.279, 4.998], "PBEsol": [3.283, 4.973], "LDA": [3.259, 4.923]}, "what_explains_them_in_r²SCAN+rVV10": {"c_over_a": 1.522, "mean_u": 0.3956, "least_and_most_buckling_of_a_column_A": [0.3, 0.64], "volume_per_cation_site_A3": 23.15, "density_g_per_cm3": 3.675, "by_element": {"Al": {"coordination": 3.9, "bond_A": 1.91, "bader_charge_e": 2.49, "born_charge_11_33_e": [2.62, 2.76], "shift_against_N_pm_per_MV_per_cm": 0.28, "shift_against_N_pm_per_percent_of_strain": 1.11}, "Mg": {"coordination": 3.9, "bond_A": 2.073, "bader_charge_e": 1.7, "born_charge_11_33_e": [1.84, 2.05], "shift_against_N_pm_per_MV_per_cm": 0.38, "shift_against_N_pm_per_percent_of_strain": 1.82}, "Zr": {"coordination": 4.0, "bond_A": 2.071, "bader_charge_e": 2.29, "born_charge_11_33_e": [3.83, 4.26], "shift_against_N_pm_per_MV_per_cm": 0.56, "shift_against_N_pm_per_percent_of_strain": 2.56}, "N": {"coordination": 3.8, "bond_A": 1.951, "bader_charge_e": -2.33, "born_charge_11_33_e": [-2.69, -2.89]}}, "mean_stress_in_the_plane_GPa": 3.0, "effective_polar_frequency_11_33_per_cm": [590, 471], "ions'_part_of_the_permittivity_33": {"linear": 8.29, "between fields of ±1 MV/cm": 8.27}, "with_the_ions_clamped": {"e33_C_per_m2": -0.41, "C33_GPa": 373}, "ions'_part_of_e33_C_per_m2": {"linear": 3.1, "between strains of ±0.5%": 3.11}}}}, "changes": {"from": "AlN with Mg on 16.7% of the cation sites and Zr on 16.7% of the cation sites, as a (0001) film at 0% biaxial strain", "the wurtzite phase's static permittivity along c": {"r²SCAN+rVV10": 0.66, "r²SCAN": 0.64, "PBEsol": 0.81, "LDA": 0.81, "methods_agree_on_the_sign": "yes"}, "the wurtzite phase's e33, in C/m²": {"r²SCAN+rVV10": 0.32, "r²SCAN": 0.32, "PBEsol": 0.37, "LDA": 0.37, "methods_agree_on_the_sign": "yes"}, "the wurtzite phase's d33 with its plane clamped, in pm/V": {"r²SCAN+rVV10": 2.77, "r²SCAN": 2.65, "PBEsol": 3.65, "LDA": 3.63, "methods_agree_on_the_sign": "yes"}, "the wurtzite phase's thickness coupling kt², in %": {"r²SCAN+rVV10": 5.1, "r²SCAN": 4.9, "PBEsol": 6.1, "LDA": 6.2, "methods_agree_on_the_sign": "yes"}, "the wurtzite phase's C33, in GPa": {"r²SCAN+rVV10": -25, "r²SCAN": -24, "PBEsol": -25, "LDA": -26, "methods_agree_on_the_sign": "yes"}}, "r²SCAN+rVV10_structure_of_the_wurtzite_phase": {"cell_A": [[9.826, 0.0, 0.0], [0.0, 11.347, 0.0], [0.0, 0.0, 9.968]], "fractional_positions": {"Al": "0.9935 0.0096 0.9998; 0.1664 0.2407 0.0032; 0.0024 0.1604 0.2517; 0.9927 0.0066 0.5038; 0.1587 0.2495 0.5040; 0.9983 0.1697 0.7512; 0.1677 0.4082 0.7491; 0.9956 0.6737 0.2587; 0.1618 0.9309 0.2528; 0.9942 0.4961 0.5162; 0.9877 0.6688 0.7471; 0.1649 0.9331 0.7519; 0.3302 0.1670 0.2583; 0.5051 0.4025 0.2547; 0.5074 0.2448 0.5104; 0.3380 0.4931 0.0067; 0.5054 0.7537 0.9915; 0.5052 0.9276 0.2586; 0.5132 0.7567 0.5102; 0.4995 0.9142 0.7500; 0.8322 0.2388 0.9960; 0.6668 0.1569 0.2566; 0.6703 0.9969 0.5033; 0.8324 0.2433 0.5072; 0.6712 0.1601 0.7462; 0.8255 0.4100 0.7490; 0.6581 0.4993 0.9923; 0.8353 0.9249 0.2557; 0.6731 0.5007 0.5123; 0.8296 0.7556 0.5068; 0.6707 0.6685 0.7557; 0.8360 0.9230 0.7532", "Mg": "0.1639 0.4064 0.2467; 0.3391 0.0008 0.0015; 0.3392 0.0050 0.4920; 0.3305 0.1604 0.7377; 0.5039 0.4160 0.7434; 0.3426 0.6648 0.7566; 0.6693 0.9936 0.9967; 0.8273 0.7625 0.9940", "Zr": "0.9978 0.4952 0.9814; 0.1573 0.7633 0.9805; 0.1653 0.7601 0.5098; 0.5009 0.2472 0.9855; 0.3348 0.6710 0.2280; 0.3325 0.4906 0.4920; 0.8348 0.4081 0.2495; 0.6719 0.6704 0.2408", "N": "0.9974 0.0027 0.1939; 0.1626 0.2344 0.1926; 0.9947 0.1677 0.4428; 0.1457 0.4144 0.4527; 0.9988 0.0074 0.6921; 0.1499 0.2539 0.6913; 0.9991 0.1732 0.9433; 0.1805 0.4088 0.9472; 0.9957 0.5156 0.1909; 0.1515 0.7615 0.2021; 0.9899 0.6605 0.4534; 0.1472 0.9246 0.4410; 0.9959 0.4981 0.7125; 0.1527 0.7576 0.7189; 0.9901 0.6661 0.9345; 0.1542 0.9349 0.9421; 0.3344 0.0010 0.2194; 0.5043 0.2428 0.2025; 0.3326 0.1907 0.4479; 0.5224 0.4100 0.4467; 0.3329 0.9817 0.6950; 0.5154 0.2420 0.6974; 0.3239 0.1713 0.9466; 0.4971 0.4266 0.9506; 0.3471 0.4895 0.2057; 0.5054 0.7679 0.1875; 0.3467 0.6754 0.4438; 0.5185 0.9094 0.4445; 0.3192 0.4946 0.6914; 0.5160 0.7498 0.6955; 0.3377 0.6609 0.9798; 0.4999 0.9044 0.9366; 0.6699 0.9994 0.2072; 0.8334 0.2345 0.1907; 0.6709 0.1638 0.4475; 0.8337 0.4141 0.4576; 0.6704 0.9976 0.6934; 0.8338 0.2488 0.6954; 0.6790 0.1653 0.9349; 0.8160 0.4056 0.9479; 0.6586 0.4896 0.1886; 0.8443 0.7610 0.2065; 0.6712 0.6639 0.4498; 0.8364 0.9172 0.4488; 0.6817 0.5084 0.6979; 0.8319 0.7540 0.6968; 0.6592 0.6599 0.9521; 0.8487 0.9267 0.9368"}}, "run_times": ["one phase's search with PET-MAD, and its r²SCAN+rVV10 relaxations in our DFT code (96 atoms): 170 s on 4 vCPUs (AMD EPYC).", "one phase's search with PET-MAD, and its r²SCAN+rVV10 relaxations in our DFT code (96 atoms): 181 s on 8 vCPUs (AMD EPYC).", "one phase's r²SCAN+rVV10 relaxations in our DFT code as a clamped film, with starts and steps from PET-MAD (96 atoms): 116 s on 8 vCPUs (AMD EPYC).", "r²SCAN+rVV10 relaxations and responses to fields and strains, for 1 phase, in our DFT code (96 atoms): 739 s on 16 vCPUs (Intel Xeon).", "the phases relaxed again in r²SCAN, in our DFT code, with steps from PET-MAD (96 atoms): 77 s on 8 vCPUs (Intel Xeon).", "r²SCAN relaxations and responses to fields and strains, for 1 phase, in our DFT code (96 atoms): 754 s on 16 vCPUs (Intel Xeon).", "the phases relaxed again in PBEsol, in our DFT code, with steps from PET-MAD (96 atoms): 140 s on 8 vCPUs (Intel Xeon).", "PBEsol relaxations and responses to fields and strains, for 1 phase, in our DFT code (96 atoms): 275 s on 16 vCPUs (AMD EPYC).", "the phases relaxed again in LDA, in our DFT code, with steps from PET-MAD (96 atoms): 61 s on 8 vCPUs (AMD EPYC).", "LDA relaxations and responses to fields and strains, for 1 phase, in our DFT code (96 atoms): 261 s on 16 vCPUs (AMD EPYC).", "HSE06 single points in our DFT code, with a search for lower electronic states (96 atoms): 406 s on 16 vCPUs (Intel Xeon)."]}